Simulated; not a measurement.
{"formula": "CuGaAl4Se8", "space_group": "P-42m", "property": "surface energy and band edges", "of": {"face": "(0 0 1)", "termination": "half a plane of Cu, with 2 Se at 1.39 Å beneath it as cut"}, "method": {"name": "r²SCAN on a slab, with HSE06 for the band edges that are marked so", "program": "dft", "known_error": "In our tests on ten faces, ionisation energies were on average 0.4 eV off in HSE06 and 0.8 in r²SCAN, and up to 1.1 and 1.7 too low (MgO), and seven faces' affinities 0.3 and 0.4 eV off on average, and up to 0.9 and 1.2; the surface energy is untested."}, "notes": ["The cut leaves half of one plane on each side, and a face that ends in a whole plane can have very different values.", "The cut breaks 6.7 Cu–Se (2.42 Å) bonds per nm², for the two new faces together.", "The slab is bare and stoichiometric. A learned potential (PET-OMat) chose its cut and starting positions, from which r²SCAN relaxed it, with its middle held. A reconstruction may have been missed.", "The remaining notes are on the crystal's structure and ground state.", "r²SCAN puts Cu's and Ag's filled d levels too high, so such a compound's gap is typically 0.6 to 1.1 eV too narrow, and can close."], "caution": "Some of these results are doubtful; see the notes after them.", "values": {"surface_energy_J_per_m2": 0.24, "ionisation_energy_eV": 5.27, "electron_affinity_eV": 3.98, "ionisation_energy_hse06_eV": 5.83, "electron_affinity_hse06_eV": 3.81, "gap_at_face_eV": 1.29, "tensile_surface_stress_averaged_over_directions_N_per_m": 0.1, "outer_atoms_move_out_from_slab_middle_A": {"Cu": -1.22}}, "structure": {"cell": {"a": 5.458, "c": 11.204}, "sites": [["Cu", "1a", 0, 0, 0], ["Ga", "1b", 0.5, 0.5, 0.5], ["Al", "4m", 0, 0.5, 0.246], ["Se", "4n", 0.2366, 0.2366, 0.382], ["Se", "4n", 0.2573, 0.2573, 0.876]], "relaxed_in": "r²SCAN", "starting_structure": "a calculated one, made by putting other elements into a structure from the Materials Project or the Crystallography Open Database and relaxing it with the learned potential PET-OMat", "slab": {"atoms": 56, "thickness_A": 22.4, "surface_cell": {"a": 5.46, "b": 10.92, "gamma": 90.0}}}, "ground_state": {"method": "r²SCAN", "program": "dft", "energy_above_hull_meV_per_atom": 9, "magnetic_order": "none"}, "notes_on_the_results": {"notes": ["Relaxing moves Cu atoms by up to 1.2 Å, so the values are of a face that has rearranged, and may no longer end as it was cut."]}, "run_times": {"this_property": ["The learned potential PET-OMat, first guess at the structure, which DFT may not use (14 atoms): 7 s on 4 vCPUs (Intel Xeon).", "The learned potential PET-OMat, screening and relaxations of candidate slabs, 3 runs (at most 128 atoms): from 81 s (1 face) to 3.9 min (12 faces) on 16 vCPUs (Intel Xeon), summing to 7.3 min.", "r²SCAN relaxation in a fixed cell, 9 runs (cell with vacuum): from 42 s (28 atoms, 6 k-points, 6 steps) to 13 min (168 atoms, 8 k-points, 9 steps) on 16 vCPUs (Intel Xeon), summing to 34 min.", "r²SCAN single point, 6 runs: from 37 s (14 atoms, 40 k-points) to 87 s (14 atoms, 132 k-points) on 4 vCPUs (Intel Xeon), summing to 6.3 min.", "r²SCAN single point, 9 runs: from 26 s (56 atoms, 3 k-points, cell with vacuum) to 15 min (168 atoms, 15 k-points, cell with vacuum) on 16 vCPUs, summing to 33 min.", "r²SCAN single point with band energies, 4 runs (cell with vacuum): from 2.2 min (70 atoms, 8 k-points, bands at 18 k-points) to 30 min (168 atoms, 15 k-points, bands at 9 k-points) on 16 vCPUs (Intel Xeon), summing to 41 min.", "r²SCAN single point with band energies, 2 runs (14 atoms, bands at 1 k-point): 16 s (32 k-points) and 22 s (75 k-points) on 4 vCPUs (Intel Xeon).", "HSE06 single point with band energies (14 atoms, 75 k-points, bands at 2 k-points): 56 s on 16 vCPUs (Intel Xeon).", "HSE06 single point, 3 runs (cell with vacuum): from 70 s (28 atoms, 6 k-points) to 5.6 min (56 atoms, 3 k-points) on 16 vCPUs (Intel Xeon), summing to 8.7 min.", "Together these used 34 vCPU-hours.", "These runs were for 4 cuts of its faces together."]}}